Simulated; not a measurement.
{"formula": "NiRh5Pt4", "space_group": "P4/mmm", "property": "magnetic ordering temperature, exchange couplings and magnons", "method": {"name": "r²SCAN linear response, with a classical Monte Carlo", "program": "The DFT code and UppASD 6.0.2"}, "notes": ["The spins are turned slightly, with all the electrons free to relax, and the energy is mapped on E = −Σ J e·e over pairs of unit vectors, so a positive J favours parallel spins.", "The model leaves out anisotropy, which can hold a collinear order against a small gain.", "The Curie–Weiss temperature is much rougher than an ordering temperature, and can have the wrong sign where couplings compete.", "A coupling's neighbours are the number of such pairs that an atom of its first site has, on average.", "An element's sites are numbered as they come in the structure.", "The values leave out spin–orbit coupling.", "The remaining notes are on the crystal's structure and ground state.", "r²SCAN can give a metal moments that are too large, or that the real one lacks, and can choose the wrong order."], "caution": "Some of these results are doubtful; see the notes after them.", "values": {"curie_temperature_K": null, "mean_field_temperature_K": null, "curie_weiss_temperature_K": 198, "model_keeps_the_order": false, "magnon_bandwidth_meV": null, "mean_spins_with_what_they_induce_μB": {"Ni": 0.8, "Rh1": 0.7, "Rh2": 0.57, "Rh3": 0.87}, "chief_couplings": [{"pair": "Ni–Rh2", "distance_Å": 2.56, "neighbours": 8, "spins": "parallel", "J_meV": 12.0}, {"pair": "Ni–Rh2", "distance_Å": 4.63, "neighbours": 16, "spins": "parallel", "J_meV": 1.5}, {"pair": "Ni–Ni", "distance_Å": 2.73, "neighbours": 4, "spins": "parallel", "J_meV": -1.1}, {"pair": "Rh1–Rh1", "distance_Å": 2.73, "neighbours": 4, "spins": "parallel", "J_meV": 6.1}, {"pair": "Rh2–Rh2", "distance_Å": 2.73, "neighbours": 4, "spins": "parallel", "J_meV": 7.9}, {"pair": "Rh2–Rh2", "distance_Å": 3.36, "neighbours": 1, "spins": "parallel", "J_meV": 2.6}, {"pair": "Rh2–Rh2", "distance_Å": 5.45, "neighbours": 4, "spins": "parallel", "J_meV": -2.9}, {"pair": "Rh3–Rh3", "distance_Å": 2.73, "neighbours": 4, "spins": "parallel", "J_meV": 10.0}, {"pair": "Rh1–Rh3", "distance_Å": 4.76, "neighbours": 8, "spins": "opposed", "J_meV": 2.4}, {"pair": "Ni–Rh3", "distance_Å": 8.04, "neighbours": 8, "spins": "opposed", "J_meV": -3.0}]}, "structure": {"cell": {"a": 2.726, "c": 18.984}, "sites": [["Ni", "1a", 0, 0, 0], ["Rh", "1d", 0.5, 0.5, 0.5], ["Rh", "2h", 0.5, 0.5, 0.0885], ["Rh", "2h", 0.5, 0.5, 0.2945], ["Pt", "2g", 0, 0, 0.1922], ["Pt", "2g", 0, 0, 0.3973]], "relaxed_in": "r²SCAN", "starting_structure": "a calculated one from the Alexandria database"}, "ground_state": {"method": "r²SCAN", "program": "dft", "energy_above_hull_meV_per_atom": 44, "magnetic_order": "ferrimagnetic", "kind_of_order_is_decided_in_this_method": false}, "notes_on_the_results": {"notes": ["In this calculation it is a metal. The moment on Pt1 (0.11 μB) counts as induced, and not as a spin. Induced moments are by Hirshfeld's partitioning.", "All of one atom's couplings add up to: Ni +141, Rh1 +31.3, Rh2 +73.8, Rh3 +60.4 meV. In such a sum each counts as positive where it favours this order. The model fades them out between 12 and 24 Å, and each sum is of the faded ones, though the chief couplings are given whole. In the model, parallel spins lie 8.3 meV per spin above this order, with the structure held.", "Cooled in UppASD, the model ends in another collinear order, 0.94 meV per spin below this order. That gain is 2.5% of the cooled state's energy. In that state the Rh1–Rh3 pairs at 4.76 Å that are opposed in this order have a mean cosine of +1.00, and the Rh1–Rh3 pairs at 5.49 Å that are opposed in this order have a mean cosine of +1.00.", "In a classical Monte Carlo (UppASD) the cooled state orders at 250 K, against 361 K in mean field. Since that state isn't the collinear order that was calculated, neither of its temperatures is given as a value. Couplings from small turns may not hold so far from the calculated order, so they suggest only that turning some spins would lower it. Moments this small change their size as they turn, which the model leaves out, so the temperatures may be wrong by a factor of two or more. In a ferrimagnet the Curie–Weiss temperature describes only the susceptibility far above the transition, and says little about the transition itself.", "The response is on a k-mesh of 648 points, with a smearing of 0.1 eV.", "A metal's distant couplings converge slowly. In our test on 142 metals of up to 16 atoms, by the force theorem, a k-mesh 1.5 times as fine, with the couplings faded out by 36 Å, changed the mean-field temperature by a median 1%. It changed those stiffnesses and magnon speeds that we would give as values by a median 3%, and one in ten by over 14%, and it reversed the order's stability against small turns in 9 of the metals.", "The remaining notes are on the crystal's structure and ground state.", "The magnetic order is undecided, since the lowest states are too close to rank with confidence."]}, "run_times": {"this_property": ["r²SCAN single point (10 atoms, 98 k-points, spin-polarised, light settings): 23 s on 4 vCPUs (Intel Xeon).", "r²SCAN single point with exchange couplings (10 atoms, 648 k-points, spin-polarised): 9.8 min on 16 vCPUs (Intel Xeon).", "UppASD, classical Heisenberg Monte Carlo temperature scan with the model's ground state (6 spins and 7,439 couplings per cell, supercells of some thousands of spins): 19 min on 4 vCPUs (Intel Xeon).", "Together these used 3.9 vCPU-hours."]}}